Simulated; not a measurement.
{"formula": "CsPbBr2Cl", "space_group": "Cmcm", "property": "effective masses", "method": {"name": "r²SCAN+rVV10 without spin–orbit coupling or phonons, as the bare bands' conductivity masses, averaged over each edge's carriers at 300 K", "program": "The DFT code and BoltzTraP2 26.3.1", "known_error": "Without spin–orbit coupling, masses in compounds of Tl, Pb, Bi, Po or At can be far off, and in our tests on two lead chalcogenides were about four times the measured ones or more."}, "notes": ["A carrier's mass is the harmonic mean over directions.", "The distance to the next band is the least at one k-point, among the states within 0.1 eV of the edge.", "Spin–orbit coupling on its heavy atoms can change the masses markedly.", "Coordinates of k are in the reciprocal axes of the conventional cell.", "The remaining notes are on the crystal's structure and ground state.", "Without spin–orbit coupling, the gap in r²SCAN+rVV10 of a halide of Tl or Pb is typically about 10% too narrow.", "With spin–orbit coupling a gap in r²SCAN+rVV10 is usually too narrow, so it needn't be nearer the real one than the gap without."], "values": {"electron_mass_mₑ": 0.72, "electron_masses_by_direction_mₑ": {"along a": 0.33, "along c": 1.6, "along b": 2.0}, "electron_density_of_states_mass_mₑ": 1.6, "effective_density_of_conduction_states_at_300_K_per_cm3": 4.9e+19, "conduction_bottom_at": "zone-boundary point k = (0, 1, 0)", "distance_to_the_next_conduction_band_eV": 0.0, "hole_mass_mₑ": 0.92, "hole_masses_by_direction_mₑ": {"along c": 0.61, "along a": 1.2, "along b": 1.3}, "hole_density_of_states_mass_mₑ": 1.4, "effective_density_of_valence_states_at_300_K_per_cm3": 4.3e+19, "valence_top_at": "near k = (0.28, 0, 0)", "distance_to_the_next_valence_band_eV": 0.27}, "structure": {"cell": {"a": 4.452, "b": 14.81, "c": 10.977}, "sites": [["Cs", "4c", 0, 0.2627, 0.25], ["Pb", "4a", 0, 0, 0], ["Br", "8f", 0, 0.3648, 0.551], ["Cl", "4c", 0, 0.9418, 0.25]], "relaxed_in": "r²SCAN+rVV10", "starting_structure": "a calculated one, made by putting other elements into a structure from the Materials Project or the Crystallography Open Database and relaxing it with the learned potential PET-OMat"}, "ground_state": {"method": "r²SCAN+rVV10", "program": "dft", "energy_above_hull_meV_per_atom": 12, "magnetic_order": "none"}, "notes_on_the_results": {"notes": ["Two bands meet at the conduction bottom, to within 5 meV."]}, "run_times": {"this_property": ["r²SCAN+rVV10 single point with band energies, 6 runs (10 atoms, 45 k-points): from 6 s (bands at 40 k-points) to 18 s (bands at 320 k-points) on 16 vCPUs (AMD EPYC), summing to 58 s.", "r²SCAN+rVV10 single point with band energies (10 atoms, 45 k-points, bands at 1 k-point): 8 s on 4 vCPUs (AMD EPYC).", "BoltzTraP2, band interpolation and Boltzmann transport (10 atoms, 4 bands, 540 irreducible k-points): 16 s on 4 vCPUs (AMD EPYC).", "Together these used 17 vCPU-minutes."]}}